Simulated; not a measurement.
{"formula": "RaHBr", "space_group": "P4/nmm", "property": "spin–orbit splittings at the band edges", "method": {"name": "r²SCAN with spin–orbit coupling", "program": "dft", "known_error": "In our tests on 11 semiconductors with no atom heavier than tellurium, r²SCAN's split-off energies were typically 5% under the measured ones (in Carrier and Wei, arXiv:cond-mat/0403409), while its gaps are usually too narrow, and its spin splittings have had only one test against measurement (Sakano et al., arXiv:1205.3005)."}, "notes": ["The bands, and so the gap, were made self-consistent with spin–orbit coupling, with no atom moved.", "The crystal has an inversion, which with time reversal keeps every level twofold, so no band's spins are split.", "The remaining notes are on the crystal's structure and ground state.", "Nearly all the compounds of Ra from which the hull is built are copies of like elements' compounds, so a missing competing phase is likelier than usual.", "The gap in r²SCAN+rVV10 is typically 20 to 30% too narrow, by our tests."], "values": {"r²SCAN_gap_without_the_coupling_eV": 3.77, "r²SCAN_gap_with_the_coupling_eV": 3.74, "valence_top_at": "Z", "conduction_bottom_at": "Z", "valence_spin_splitting_meV": 0, "valence_spin_splitting_coefficient_α_eV_Å": 0, "conduction_spin_splitting_meV": 0, "conduction_spin_splitting_coefficient_α_eV_Å": 0}, "structure": {"origin_choice": 2, "cell": {"a": 4.673, "c": 7.461}, "sites": [["Ra", "2c", 0.25, 0.25, 0.196], ["H", "2a", 0.75, 0.25, 0], ["Br", "2c", 0.25, 0.25, 0.6585]], "relaxed_in": "r²SCAN+rVV10", "starting_structure": "a guess, made by putting other elements into another crystal's structure, with its cell estimated from like compounds, by learned potentials and a fit to DFT's volumes"}, "ground_state": {"method": "r²SCAN+rVV10", "program": "dft", "energy_above_hull_meV_per_atom": 0, "magnetic_order": "none"}, "notes_on_the_results": {"notes": ["Without the coupling, neither edge is a threefold level that lies clear of the other bands, so no split-off energy is given."]}, "run_times": {"this_property": ["r²SCAN single point, 2 runs (6 atoms): 4 s (75 k-points) and 7 s (256 k-points) on 4 vCPUs.", "r²SCAN single point with band energies, 2 runs (6 atoms, 75 k-points): 8 s (bands at 18 k-points) and 13 s (bands at 63 k-points) on 4 vCPUs (Intel Xeon).", "r²SCAN+SOC single point with band energies (6 atoms, 75 k-points, with a search for the band edges over many further k-points): 26 s on 16 vCPUs (AMD EPYC).", "Together these used 9.1 vCPU-minutes."]}}